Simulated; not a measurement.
{"formula": "Sr4Se3S", "space_group": "R-3m", "property": "point defect", "of": {"defect": "interstitial H"}, "method": {"name": "r²SCAN+rVV10 supercell at one k-point, searched from several starting structures in PBEsol, corrected for its size, and set against HSE06's band edges", "program": "VASP 6.6.1, with our DFT code for the band edges and the permittivity, and pydefect 0.10.1 for the correction", "known_error": "Hydrogen's levels were 0.07 eV from measured ones on average in eight semiconductors, though in wide gaps it came out deep where a shallow state is also seen; formation energies were 0.5 eV off for Schottky and Frenkel pairs, nearly all in halides, and a like calculation of neutral oxygen vacancies was 0.8 eV off."}, "notes": ["Charges from +1 to −1 were calculated, in a supercell of 56 atoms whose images lie 11.6 Å apart. There, at one mean-value k-point, away from Γ, VASP relaxed eleven defect structures with PBEsol, and then, with r²SCAN+rVV10, the best at each charge that the defect held. A relaxation stops, often at its first step in the second functional, once it is predicted to gain under 4 meV more in the first or 8 meV in the second, and that gain is counted. One that runs out of steps may have up to 50 meV left. The size correction (after Kumagai and Oba) uses a static permittivity of 10.2.", "H₂ is taken as no richer than at 1000 K and 1 bar, and all else is at 0 K. Steam and hydrogen's other gaseous compounds are counted only as solids at 0 K, so in a crystal that hydrogen reduces easily the true formation energy is higher.", "Only its likeliest places were calculated, so a lower one may have been missed. Only the nearest neighbours are listed, so longer bonds may be left out. HSE06 often makes so wide a gap too narrow, by a few tenths of an eV or, in the widest, by over 2 eV, so levels may lie further from one edge or both than is given, and one just inside the true gap may be missed. The edges' error also passes into the formation energies of charged states, and of those with a shallow or localised carrier.", "The remaining notes are on the crystal's structure and ground state.", "The gap in r²SCAN+rVV10 is typically 20 to 30% too narrow, by our tests."], "values": {"host_band_gap_eV": 3.09, "stable_charges": [1, -1], "transition_levels": [{"charges": "+1/-1", "above_valence_band_eV": 1.75, "below_conduction_band_eV": 1.34}], "formation_energy_with_fermi_level_at_valence_band_top_eV": {"+1": 0.25, "0": 2.52, "-1": 3.75}, "formation_energy_with_fermi_level_in_mid_gap_eV": 1.8, "growth_for_these_energies": {"favours_the_defect": "most", "chemical_potentials_from_elements_at_0_K_eV": {"H": -0.71}, "in_equilibrium_with": ["H₂ gas at 1000 K and 1 bar"]}}, "structure": {"cell": {"a": 4.373, "c": 42.869}, "sites": [["Sr", "6c", 0, 0, 0.127], ["Sr", "6c", 0, 0, 0.3757], ["Se", "3a", 0, 0, 0], ["Se", "6c", 0, 0, 0.2486], ["S", "3b", 0, 0, 0.5]], "relaxed_in": "r²SCAN+rVV10", "starting_structure": "a calculated one from the Materials Project"}, "ground_state": {"method": "r²SCAN+rVV10", "program": "our DFT code", "energy_above_hull_meV_per_atom": 4, "magnetic_order": "none"}, "notes_on_the_results": {"notes": ["Aligned by the mean electrostatic potential, HSE06's valence-band top lies 0.33 eV below r²SCAN+rVV10's, and its conduction-band bottom 0.19 eV above r²SCAN+rVV10's, whose gap is 2.57 eV with the supercell's settings. Unless it is said below, a deep level stays put while those edges move, so its depth changes by that edge's shift.", "The level (+1/−1) takes more than one electron at once (negative U), and there the charge 0 lies 0.52 eV higher.", "At a charge of +1, it has 1 S at 1.37 Å. At a charge of −1, it has 4 Sr at 2.39 to 2.45 Å, 3 S at 2.88 Å and 1 Se at 2.88 Å."]}, "run_times": {"this_property": ["Our DFT code, r²SCAN single point, 2 runs (8 atoms): 5 s (49 k-points) and 12 s (196 k-points) on 4 vCPUs (AMD EPYC).", "Our DFT code, r²SCAN single point with band energies, 2 runs (8 atoms, 49 k-points): 9 s (bands at 9 k-points) and 11 s (bands at 41 k-points) on 4 vCPUs (AMD EPYC).", "Our DFT code, HSE06 single point with band energies (8 atoms, 49 k-points, bands at 1 k-point): 26 s on 16 vCPUs (AMD EPYC).", "Our DFT code, r²SCAN single point with band energies (8 atoms, 100 k-points, bands at 4 k-points): 16 s on 4 vCPUs (Intel Xeon).", "Our DFT code, r²SCAN DFPT Γ-point phonons, permittivity and Born charges with their ground state (8 atoms, 49 k-points, further k-points of its own for the field's response): 14 s on 16 vCPUs (AMD EPYC).", "pydefect, finite-size charge corrections, 11 runs: 2 to 4 s each on 4 vCPUs (Intel Xeon), summing to 28 s.", "Its runs, timed or not, include those on the perfect crystal, and any on an element, but not those behind its hull of competing phases."]}}